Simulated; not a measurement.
{"material": "Si₀.₈₇₅Sn₀.₁₂₅/Si₀.₄₃₇₅Ge₀.₅₆₂₅ on Si(001)", "family": "junctions of silicon, germanium and tin", "design": {"substrate": "Si", "face": "001", "first": "Si0.875Sn0.125", "second": "Si0.4375Ge0.5625"}, "junction": "Si₀.₈₇₅Sn₀.₁₂₅/Si₀.₄₃₇₅Ge₀.₅₆₂₅ on Si(001)", "substrate": "Si", "face": "001", "method": "VASP. Each layer is strained to the substrate's lattice and relaxed in r²SCAN+rVV10. Its band edges are HSE06's, plus the shift that spin–orbit coupling gives the valence edge in r²SCAN. A superlattice of the two, relaxed in r²SCAN, lines them up. An alloy's conduction edge is the centre of its lowest unfolded valley. Its valence edge comes from the centre of its cell's three top levels, split again by the standard three-band formula, with its parents' calculated splitting under this strain and the cell's own strength of spin–orbit coupling.", "check_against_measurements": {"summary": "Against 19 measured junctions on (001), the barrier for holes missed by 0.10 eV on average, which passed narrowly. Most were measured by only one laboratory each, 17 have pure silicon as one side, and only three differ in tin, by up to 10%. The four barriers for electrons all join silicon to alloys with at most 35% germanium, so those in germanium-rich or tin alloys are unchecked, as are junctions of germanium with its tin alloys, the (110) face and the gaps.", "properties": {"barrier for holes": {"bar": "met", "least_change_taken_as_resolved": "0.2 eV"}, "barrier for electrons": {"bar": "missed, with only four measured junctions against the six needed, though those were 0.05 eV off on average", "least_change_taken_as_resolved": "0.2 eV"}}}, "limits": "The atoms are at rest and the interfaces abrupt. Each layer is taken as coherent and uniform, whether or not it could be grown so. This method's gaps are mostly too small, by up to about 0.3 eV in cubic III–V compounds, 0.5 in cubic II–VI ones and 0.9 in ZnO, so it can close a narrow gap that is really open. Against the centre of the top levels in cells of 256 atoms, in r²SCAN without spin–orbit coupling, an alloy's valence edge was mostly within 0.04 eV, but up to 0.12 too low in alloys of very unlike anions, whose highest, partly localised level lay up to 0.18 above it. The small cell also mixes the valleys, so the conduction edge can lie 0.3 eV above the cell's lowest level, and is then uncertain by about 0.1.", "definition": "A barrier is the step in energy that a carrier meets in passing from the first layer into the second, as the mean of the superlattice's two interfaces. For electrons it is the second layer's conduction edge less the first's, and for holes the first layer's valence edge less the second's.", "barriers_eV": {"HSE06": {"electrons": 0.228, "holes": -0.096}, "HSE06 with spin–orbit coupling": {"electrons": 0.228, "holes": -0.094}}, "alignment_as_calculated": "of type II, with electrons in the first layer and holes in the second, whose edges lie 0.51 eV apart, though its smaller barrier is near enough to zero for the method's error to change the type", "first_layer": {"material": "Si0.875Sn0.125", "cell": "one special quasirandom structure of 32 atoms", "unstrained_a_by_Vegards_law_A": 5.569, "mean_strain_in_plane_percent": -2.46, "strain_along_growth_axis_percent": 1.78, "mean_tensile_stress_in_plane_GPa": -4.2, "mean_bond_lengths_A": {"Si–Si": 2.349, "Si–Sn": 2.513, "Sn–Sn": 2.675}, "band_gap_eV": {"HSE06": 0.666, "HSE06 with spin–orbit coupling": 0.6}, "HSE06_valleys_above_conduction_edge_eV": {"Δ": [0.0, 0.0, 0.3], "X": [0.06, 0.08, 0.33], "L": [0.98, 0.96, 0.97, 0.95], "Γ": [1.91]}, "splitting_of_top_two_valence_bands_from_its_parents_under_this_strain_eV": 0.103, "small_cells_own_highest_level_above_the_valence_edge_eV": 0.074, "structure_before_relaxing": {"cell_A": [[7.682, 0.0, 0.0], [0.0, 7.682, 0.0], [0.0, 0.0, 11.402]], "symbols": ["Si", "Si", "Si", "Si", "Si", "Si", "Si", "Si", "Si", "Si", "Si", "Si", "Si", "Si", "Si", "Si", "Si", "Si", "Si", "Sn", "Si", "Sn", "Si", "Sn", "Si", "Si", "Si", "Si", "Si", "Si", "Sn", "Si"], "positions_A": [[0.0, 0.0, 0.713], [1.92, 0.0, 2.138], [1.92, 1.92, 3.563], [0.0, 1.92, 4.988], [0.0, 0.0, 6.414], [1.92, 0.0, 7.839], [1.92, 1.92, 9.264], [0.0, 1.92, 10.689], [0.0, 3.841, 0.713], [1.92, 3.841, 2.138], [1.92, 5.762, 3.563], [0.0, 5.762, 4.988], [0.0, 3.841, 6.414], [1.92, 3.841, 7.839], [1.92, 5.762, 9.264], [0.0, 5.762, 10.689], [3.841, 0.0, 0.713], [5.762, 0.0, 2.138], [5.762, 1.92, 3.563], [3.841, 1.92, 4.988], [3.841, 0.0, 6.414], [5.762, 0.0, 7.839], [5.762, 1.92, 9.264], [3.841, 1.92, 10.689], [3.841, 3.841, 0.713], [5.762, 3.841, 2.138], [5.762, 5.762, 3.563], [3.841, 5.762, 4.988], [3.841, 3.841, 6.414], [5.762, 3.841, 7.839], [5.762, 5.762, 9.264], [3.841, 5.762, 10.689]]}, "structure_after_relaxing": {"cell_A": [[7.682, 0.0, 0.0], [0.0, 7.682, 0.0], [0.0, 0.0, 11.337]], "symbols": ["Si", "Si", "Si", "Si", "Si", "Si", "Si", "Si", "Si", "Si", "Si", "Si", "Si", "Si", "Si", "Si", "Si", "Si", "Si", "Sn", "Si", "Sn", "Si", "Sn", "Si", "Si", "Si", "Si", "Si", "Si", "Sn", "Si"], "positions_A": [[0.022, 0.008, 0.709], [1.881, -0.017, 2.157], [1.805, 1.936, 3.423], [0.037, 1.94, 4.902], [0.134, -0.009, 6.211], [1.866, -0.045, 7.789], [1.812, 1.916, 9.1], [0.033, 1.945, 10.637], [0.04, 3.846, 0.728], [1.882, 3.853, 2.15], [1.901, 5.735, 3.541], [0.022, 5.739, 4.922], [0.03, 3.849, 6.32], [1.886, 3.876, 7.799], [1.89, 5.758, 9.248], [0.132, 5.757, 10.758], [3.821, -0.079, 0.844], [5.802, -0.039, 2.128], [5.877, 1.918, 3.444], [3.81, 1.935, 4.911], [3.69, -0.117, 6.35], [5.795, 0.062, 7.685], [5.891, 2.046, 9.193], [3.829, 1.938, 10.638], [3.808, 3.926, 0.863], [5.803, 3.876, 2.128], [5.782, 5.758, 3.57], [3.819, 5.726, 4.937], [3.827, 3.931, 6.459], [5.81, 3.798, 7.696], [5.758, 5.665, 9.367], [3.687, 5.753, 10.778]]}}, "second_layer": {"material": "Si0.4375Ge0.5625", "cell": "one special quasirandom structure of 32 atoms", "unstrained_a_by_Vegards_law_A": 5.555, "mean_strain_in_plane_percent": -2.21, "strain_along_growth_axis_percent": 1.36, "mean_tensile_stress_in_plane_GPa": -3.6, "mean_bond_lengths_A": {"Ge–Ge": 2.417, "Si–Ge": 2.376, "Si–Si": 2.338}, "band_gap_eV": {"HSE06": 0.798, "HSE06 with spin–orbit coupling": 0.733}, "HSE06_valleys_above_conduction_edge_eV": {"Δ": [0.0, 0.0, 0.31], "X": [0.14, 0.14, 0.43], "L": [0.56, 0.58, 0.57, 0.54], "Γ": [1.69]}, "splitting_of_top_two_valence_bands_from_its_parents_under_this_strain_eV": 0.1, "small_cells_own_highest_level_above_the_valence_edge_eV": 0.002, "structure_before_relaxing": {"cell_A": [[7.682, 0.0, 0.0], [0.0, 7.682, 0.0], [0.0, 0.0, 11.346]], "symbols": ["Si", "Ge", "Ge", "Si", "Si", "Si", "Ge", "Si", "Ge", "Ge", "Si", "Si", "Ge", "Ge", "Si", "Ge", "Ge", "Si", "Ge", "Si", "Ge", "Si", "Ge", "Ge", "Ge", "Ge", "Si", "Ge", "Ge", "Si", "Si", "Ge"], "positions_A": [[0.0, 0.0, 0.709], [1.92, 0.0, 2.127], [1.92, 1.92, 3.546], [0.0, 1.92, 4.964], [0.0, 0.0, 6.382], [1.92, 0.0, 7.801], [1.92, 1.92, 9.219], [0.0, 1.92, 10.637], [0.0, 3.841, 0.709], [1.92, 3.841, 2.127], [1.92, 5.762, 3.546], [0.0, 5.762, 4.964], [0.0, 3.841, 6.382], [1.92, 3.841, 7.801], [1.92, 5.762, 9.219], [0.0, 5.762, 10.637], [3.841, 0.0, 0.709], [5.762, 0.0, 2.127], [5.762, 1.92, 3.546], [3.841, 1.92, 4.964], [3.841, 0.0, 6.382], [5.762, 0.0, 7.801], [5.762, 1.92, 9.219], [3.841, 1.92, 10.637], [3.841, 3.841, 0.709], [5.762, 3.841, 2.127], [5.762, 5.762, 3.546], [3.841, 5.762, 4.964], [3.841, 3.841, 6.382], [5.762, 3.841, 7.801], [5.762, 5.762, 9.219], [3.841, 5.762, 10.637]]}, "structure_after_relaxing": {"cell_A": [[7.682, 0.0, 0.0], [0.0, 7.682, 0.0], [0.0, 0.0, 11.261]], "symbols": ["Si", "Ge", "Ge", "Si", "Si", "Si", "Ge", "Si", "Ge", "Ge", "Si", "Si", "Ge", "Ge", "Si", "Ge", "Ge", "Si", "Ge", "Si", "Ge", "Si", "Ge", "Ge", "Ge", "Ge", "Si", "Ge", "Ge", "Si", "Si", "Ge"], "positions_A": [[-0.029, 0.014, 0.704], [1.887, -0.02, 2.116], [1.914, 1.913, 3.576], [-0.008, 1.889, 4.97], [-0.001, -0.014, 6.335], [1.888, -0.023, 7.725], [1.882, 1.88, 9.151], [-0.01, 1.889, 10.579], [-0.0, 3.828, 0.676], [1.908, 3.864, 2.146], [1.884, 5.773, 3.544], [-0.007, 5.795, 4.918], [-0.03, 3.855, 6.305], [1.909, 3.861, 7.751], [1.911, 5.796, 9.122], [-0.007, 5.797, 10.524], [3.871, -0.016, 0.732], [5.795, -0.022, 2.117], [5.769, 1.88, 3.547], [3.85, 1.906, 4.947], [3.841, 0.012, 6.363], [5.793, -0.021, 7.725], [5.8, 1.914, 9.122], [3.849, 1.909, 10.552], [3.841, 3.858, 0.704], [5.774, 3.862, 2.145], [5.799, 5.797, 3.519], [3.848, 5.773, 4.888], [3.872, 3.826, 6.334], [5.775, 3.863, 7.749], [5.771, 5.77, 9.097], [3.848, 5.775, 10.494]]}}, "superlattice_before_relaxing": {"cell_A": [[7.682, 0.0, 0.0], [0.0, 7.682, 0.0], [0.0, 0.0, 33.897]], "symbols": ["Si", "Si", "Si", "Si", "Si", "Si", "Si", "Si", "Si", "Si", "Si", "Si", "Si", "Si", "Si", "Si", "Si", "Si", "Si", "Sn", "Si", "Sn", "Si", "Sn", "Si", "Si", "Si", "Si", "Si", "Si", "Sn", "Si", "Si", "Si", "Si", "Si", "Si", "Si", "Si", "Si", "Si", "Si", "Si", "Sn", "Si", "Si", "Si", "Si", "Si", "Ge", "Ge", "Si", "Si", "Si", "Ge", "Si", "Ge", "Ge", "Si", "Si", "Ge", "Ge", "Si", "Ge", "Ge", "Si", "Ge", "Si", "Ge", "Si", "Ge", "Ge", "Ge", "Ge", "Si", "Ge", "Ge", "Si", "Si", "Ge", "Si", "Ge", "Ge", "Si", "Ge", "Ge", "Si", "Si", "Ge", "Si", "Ge", "Si", "Ge", "Ge", "Si", "Ge"], "positions_A": [[0.022, 0.008, 0.709], [1.881, 7.665, 2.157], [1.805, 1.936, 3.423], [0.037, 1.94, 4.902], [0.134, 7.673, 6.211], [1.866, 7.637, 7.789], [1.812, 1.916, 9.1], [0.033, 1.945, 10.637], [0.04, 3.846, 0.728], [1.882, 3.853, 2.15], [1.901, 5.735, 3.541], [0.022, 5.739, 4.922], [0.03, 3.849, 6.32], [1.886, 3.876, 7.799], [1.89, 5.758, 9.248], [0.132, 5.757, 10.758], [3.821, 7.603, 0.844], [5.802, 7.643, 2.128], [5.877, 1.918, 3.444], [3.81, 1.935, 4.911], [3.69, 7.565, 6.35], [5.795, 0.062, 7.685], [5.891, 2.046, 9.193], [3.829, 1.938, 10.638], [3.808, 3.926, 0.863], [5.803, 3.876, 2.128], [5.782, 5.758, 3.57], [3.819, 5.726, 4.937], [3.827, 3.931, 6.459], [5.81, 3.798, 7.696], [5.758, 5.665, 9.367], [3.687, 5.753, 10.778], [0.022, 0.008, 12.046], [1.881, 7.665, 13.494], [1.805, 1.936, 14.76], [0.037, 1.94, 16.239], [0.04, 3.846, 12.064], [1.882, 3.853, 13.487], [1.901, 5.735, 14.877], [0.022, 5.739, 16.259], [3.821, 7.603, 12.181], [5.802, 7.643, 13.465], [5.877, 1.918, 14.781], [3.81, 1.935, 16.248], [3.808, 3.926, 12.2], [5.803, 3.876, 13.464], [5.782, 5.758, 14.907], [3.819, 5.726, 16.273], [7.653, 0.014, 17.709], [1.887, 7.662, 19.121], [1.914, 1.913, 20.581], [7.674, 1.889, 21.975], [7.681, 7.668, 23.34], [1.888, 7.659, 24.729], [1.882, 1.88, 26.156], [7.672, 1.889, 27.584], [7.682, 3.828, 17.681], [1.908, 3.864, 19.151], [1.884, 5.773, 20.549], [7.675, 5.795, 21.923], [7.652, 3.855, 23.31], [1.909, 3.861, 24.756], [1.911, 5.796, 26.127], [7.675, 5.797, 27.529], [3.871, 7.666, 17.737], [5.795, 7.66, 19.121], [5.769, 1.88, 20.552], [3.85, 1.906, 21.951], [3.841, 0.012, 23.368], [5.793, 7.661, 24.73], [5.8, 1.914, 26.127], [3.849, 1.909, 27.557], [3.841, 3.858, 17.709], [5.774, 3.862, 19.15], [5.799, 5.797, 20.524], [3.848, 5.773, 21.893], [3.872, 3.826, 23.339], [5.775, 3.863, 24.754], [5.771, 5.77, 26.102], [3.848, 5.775, 27.499], [7.653, 0.014, 28.97], [1.887, 7.662, 30.382], [1.914, 1.913, 31.842], [7.674, 1.889, 33.236], [7.682, 3.828, 28.942], [1.908, 3.864, 30.412], [1.884, 5.773, 31.81], [7.675, 5.795, 33.184], [3.871, 7.666, 28.998], [5.795, 7.66, 30.383], [5.769, 1.88, 31.813], [3.85, 1.906, 33.213], [3.841, 3.858, 28.97], [5.774, 3.862, 30.412], [5.799, 5.797, 31.785], [3.848, 5.773, 33.154]]}, "superlattice_after_relaxing": {"cell_A": [[7.682, 0.0, 0.0], [0.0, 7.682, 0.0], [0.0, 0.0, 33.897]], "symbols": ["Si", "Si", "Si", "Si", "Si", "Si", "Si", "Si", "Si", "Si", "Si", "Si", "Si", "Si", "Si", "Si", "Si", "Si", "Si", "Sn", "Si", "Sn", "Si", "Sn", "Si", "Si", "Si", "Si", "Si", "Si", "Sn", "Si", "Si", "Si", "Si", "Si", "Si", "Si", "Si", "Si", "Si", "Si", "Si", "Sn", "Si", "Si", "Si", "Si", "Si", "Ge", "Ge", "Si", "Si", "Si", "Ge", "Si", "Ge", "Ge", "Si", "Si", "Ge", "Ge", "Si", "Ge", "Ge", "Si", "Ge", "Si", "Ge", "Si", "Ge", "Ge", "Ge", "Ge", "Si", "Ge", "Ge", "Si", "Si", "Ge", "Si", "Ge", "Ge", "Si", "Ge", "Ge", "Si", "Si", "Ge", "Si", "Ge", "Si", "Ge", "Ge", "Si", "Ge"], "positions_A": [[-0.004, -0.049, 0.73], [1.904, 7.64, 2.106], [1.802, 1.948, 3.333], [0.065, 1.943, 4.87], [0.148, 7.663, 6.167], [1.867, 7.634, 7.763], [1.81, 1.917, 9.069], [0.039, 1.953, 10.611], [-0.024, 3.88, 0.698], [1.905, 3.871, 2.029], [1.937, 5.716, 3.486], [0.034, 5.73, 4.859], [0.04, 3.854, 6.284], [1.885, 3.877, 7.773], [1.892, 5.756, 9.221], [0.142, 5.752, 10.738], [3.853, 7.69, 0.787], [5.788, 7.652, 2.139], [5.889, 1.916, 3.453], [3.789, 1.939, 4.867], [3.686, 7.572, 6.321], [5.802, 0.062, 7.652], [5.893, 2.05, 9.169], [3.823, 1.949, 10.615], [3.87, 3.825, 0.743], [5.785, 3.857, 2.129], [5.754, 5.752, 3.55], [3.816, 5.718, 4.929], [3.825, 3.921, 6.437], [5.815, 3.797, 7.665], [5.756, 5.66, 9.349], [3.676, 5.744, 10.764], [0.026, 0.015, 12.01], [1.875, 7.682, 13.471], [1.8, 1.901, 14.821], [-0.035, 1.886, 16.237], [0.06, 3.845, 12.057], [1.868, 3.85, 13.547], [1.884, 5.789, 14.893], [-0.014, 5.799, 16.272], [3.81, 7.606, 12.148], [5.8, 7.646, 13.409], [5.872, 1.919, 14.714], [3.866, 1.918, 16.246], [3.781, 3.926, 12.208], [5.807, 3.885, 13.423], [5.794, 5.771, 14.855], [3.849, 5.775, 16.215], [7.642, 0.006, 17.66], [1.865, 7.648, 19.11], [1.916, 1.915, 20.563], [7.675, 1.889, 21.97], [7.682, 7.681, 23.364], [1.89, 7.663, 24.753], [1.883, 1.878, 26.189], [7.673, 1.888, 27.623], [7.668, 3.837, 17.626], [1.881, 3.883, 19.14], [1.855, 5.775, 20.565], [7.678, 5.797, 21.971], [7.653, 3.844, 23.333], [1.911, 3.856, 24.781], [1.91, 5.797, 26.153], [7.675, 5.796, 27.566], [3.876, 7.558, 17.766], [5.81, 7.641, 19.123], [5.766, 1.881, 20.538], [3.848, 1.908, 21.949], [3.839, 0.014, 23.377], [5.79, 7.665, 24.751], [5.799, 1.913, 26.159], [3.849, 1.905, 27.592], [3.846, 3.973, 17.747], [5.795, 3.886, 19.157], [5.827, 5.802, 20.554], [3.844, 5.775, 21.89], [3.871, 3.828, 23.349], [5.773, 3.86, 24.777], [5.772, 5.77, 26.127], [3.848, 5.776, 27.532], [7.655, 0.013, 29.017], [1.889, 7.662, 30.438], [1.918, 1.911, 31.912], [7.672, 1.907, 33.311], [7.685, 3.826, 28.992], [1.919, 3.859, 30.465], [1.901, 5.768, 31.866], [7.668, 5.767, 33.205], [3.872, 7.667, 29.042], [5.794, 7.661, 30.433], [5.77, 1.879, 31.875], [3.858, 1.9, 33.3], [3.839, 3.853, 29.003], [5.765, 3.855, 30.455], [5.786, 5.791, 31.825], [3.859, 5.774, 33.243]]}, "run_times": ["r²SCAN+rVV10 relaxation of a strained layer in VASP, 2 runs (32 atoms): 1,274 to 1,501 s each on 16 vCPUs (AMD EPYC, Intel Xeon).", "r²SCAN and HSE06 levels of a strained layer in VASP, 2 runs (32 atoms): 790 to 2,419 s each on 16 vCPUs (AMD EPYC).", "r²SCAN levels of a strained layer, without and with spin–orbit coupling, in VASP, 2 runs (32 atoms): 375 to 833 s each on 16 vCPUs (AMD EPYC).", "r²SCAN relaxation of the superlattice in VASP (96 atoms): 730 s on 60 vCPUs (AMD EPYC)."]}